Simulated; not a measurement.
{"formula": "KAgPb2I6", "space_group": "R3", "property": "orbital make-up of the electronic states", "method": {"name": "r²SCAN+rVV10, with Löwdin's projections of the states", "program": "our DFT code", "known_error": "In our tests on 61 crystals, our DFT code and VASP agreed within 0.05 eV on a centre and 1 point on a share nine times in ten, but another choice of orbitals often changes a share by 10 to 60% of itself, and typically moves a centre by 0.1 eV, or by 0.3 for an early metal's d and 0.7 for a metal's p."}, "notes": ["Our DFT code projects the states on free atoms' orbitals, made orthogonal by Löwdin's method, and our own script averages over energy, so counts and shares are approximate.", "A shell's centre is the mean energy of the middle 80% of its filled states, over all its element's atoms, and its marks are the means around their 10% and 90% points. Its count includes its share of the bonds, so a formally empty shell has one too.", "Energies are from the valence-band top, and states are counted down to −12 eV, or −17 for K 3p, Pb 6s, Pb 6p and I 5p. A shell may have gaps between its marks, so its centre is a mean and needn't be a level. Weight in a distant band can pull a mark far out, and the centre too.", "The shares of the highest filled and the lowest empty state are means over any states that are degenerate with them. Those within 0.3 eV can differ, since a flatter band nearby can outweigh that state.", "The rest of the states lies in shells that aren't named, such as most elements' outer s, or in no orbital, as between the atoms. Most metals' empty p shells aren't projected on, so their neighbours' counts and shares take in part of that weight.", "These states are calculated without spin–orbit coupling, which would split I 5p and Pb 6p.", "The remaining notes are on the crystal's structure and ground state.", "r²SCAN+rVV10 puts Cu's and Ag's filled d levels too high, so such a compound's gap is typically 1 to 2 eV too narrow, and can close.", "With spin–orbit coupling a gap in r²SCAN+rVV10 is usually too narrow, so it needn't be nearer the real one than the gap without."], "values": {"filled_shells": {"K 3p": {"electrons_per_atom": 6.0, "centre_eV": -13.11, "lower_mark_eV": -13.1, "upper_mark_eV": -12.8}, "Ag 4d": {"electrons_per_atom": 10.0, "centre_eV": -2.5, "lower_mark_eV": -3.2, "upper_mark_eV": -0.9}, "Pb 6s": {"electrons_per_atom": 2.0, "centre_eV": -7.17, "lower_mark_eV": -9.0, "upper_mark_eV": -2.0}, "Pb 6p": {"electrons_per_atom": 1.6, "centre_eV": null, "lower_mark_eV": null, "upper_mark_eV": -1.4}, "I 5p": {"electrons_per_atom": 5.4, "centre_eV": -1.64, "lower_mark_eV": -3.1, "upper_mark_eV": -0.5}}, "shares_within_0.3_eV_of_the_valence_band_top_percent": {"I 5p": 73, "Ag 4d": 21, "Pb 6s": 3, "Pb 6p": 1, "the rest": 2}, "shares_within_0.3_eV_of_the_conduction_band_bottom_percent": {"Pb 6p": 73, "I 5p": 11, "the rest": 16}, "shares_of_the_highest_filled_state_percent": {"I 5p": 77, "Pb 6s": 20, "Ag 4d": 2, "the rest": 1}, "shares_of_the_lowest_empty_state_percent": {"Pb 6p": 73, "I 5p": 8, "the rest": 18}}, "structure": {"cell": {"a": 8.024, "c": 22.103}, "sites": [["K", "3a", 0, 0, 0], ["Ag", "3a", 0, 0, 0.492], ["Pb", "3a", 0, 0, 0.3054], ["Pb", "3a", 0, 0, 0.8142], ["I", "9b", 0.011, 0.3491, 0.2324], ["I", "9b", 0.0211, 0.6426, 0.0721]], "relaxed_in": "r²SCAN+rVV10", "starting_structure": "a calculated one from the Alexandria database"}, "ground_state": {"method": "r²SCAN+rVV10", "program": "our DFT code", "energy_above_hull_meV_per_atom": 51, "magnetic_order": "none"}, "notes_on_the_results": {"notes": ["Part of Pb 6p lies far down, among the s bands, which pull its lower mark down to −11.4 eV, and can pull its centre too, which comes out at −3.41 eV, so neither is given as a value.", "The highest energy at which K 3p holds most of the states is −13.09 eV, and the next band begins 0.55 eV above that."]}, "run_times": {"this_property": ["Our DFT code, r²SCAN+rVV10 single point with density of states (10 atoms, 4×4×4 k-mesh, 9×9×9 k-mesh for the density of states): 1.9 min on 16 vCPUs (Intel Xeon)."]}}